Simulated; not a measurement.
{"formula": "TaRh2Cu", "space_group": "P4/mmm", "property": "relaxed structure and formation energy", "method": {"name": "r²SCAN", "program": "dft", "known_error": "On alloys and other crystals with few anions or none in our tests, it missed measured formation enthalpies by 0.05 eV per atom and volumes by 1.5% on average. Its competing phases and elements may have used one too. Put on one zero, their energies agreed within 0.13 meV per atom in nine of ten, but about one magnetic run in fifty ended in another state."}, "notes": ["A learned potential took the relaxation's first steps, and DFT finished it. No distortion of lower symmetry was looked for, except any that an order of spins or orbitals brings, so the crystal may be unstable against one.", "The values with spin–orbit coupling rest on a further run, with no atom moved. All the others leave it out.", "The hull is built from a list of measured and predicted phases of these elements, in the same method. Most of those were relaxed by a learned potential and then loosely by DFT, which in a few left the potential's cell as it was.", "In our tests the cohesive energies of 22 transition metals missed by 0.4 eV per atom on average, and a compound carries its elements' errors in proportion.", "The states at the Fermi level are averaged over about 0.1 eV.", "The formation energy is relative to bcc Ta, fcc Rh and fcc Cu."], "caution": "Some of these results are doubtful; see the notes after them.", "values": {"formation_energy_eV_per_atom": -0.493, "energy_above_hull_meV_per_atom": 0, "cohesive_energy_eV_per_atom": 6.18, "band_gap_eV": 0.0, "states_at_fermi_level_per_eV_per_atom": 0.14, "unenhanced_sommerfeld_coefficient_mJ_per_K2_per_mol_of_atoms": 0.34, "density_g_per_cm3": 13.35, "volume_Å3_per_atom": 14.0, "magnetic_order": "none", "formation_energy_with_spin_orbit_eV_per_atom": -0.495, "band_gap_with_spin_orbit_eV": 0.0, "states_at_fermi_level_with_spin_orbit_per_eV_per_atom": 0.14, "dimensions_of_bonding": 3, "is_polar": false, "nearest_neighbours_Å": {"Rh–Cu": 2.66, "Ta–Rh": 2.66}, "neighbours": {"Ta": "8 Rh at 2.66 Å and 4 Cu at 2.82 Å [cuboctahedron]", "Rh": "4 Ta at 2.66 Å, 4 Cu at 2.66 Å and 4 Rh at 2.82 Å [cuboctahedron]", "Cu": "8 Rh at 2.66 Å and 4 Ta at 2.82 Å [cuboctahedron]"}, "shortest_distances_of_other_pairs_Å": {"Ta–Ta": 3.52, "Cu–Cu": 3.52}, "lowest_mixture_of_other_formulas": [{"formula": "TaRh2", "space_group": "I4_1/amd", "share_of_atoms": 0.75, "formation_energy_eV_per_atom": -0.633, "structure_is_from": "our own calculations"}, {"formula": "Cu", "share_of_atoms": 0.25}], "energy_above_that_mixture_meV_per_atom": -18}, "structure": {"cell": {"a": 3.987, "c": 3.523}, "sites": [["Ta", "1a", 0, 0, 0], ["Rh", "2e", 0, 0.5, 0.5], ["Cu", "1c", 0.5, 0.5, 0]], "relaxed_in": "r²SCAN", "before_relaxation": {"source": "a calculated one from the Open Quantum Materials Database", "space_group": "P4/mmm", "cell": {"a": 4.018, "c": 3.561}, "sites": [["Ta", "1a", 0, 0, 0], ["Rh", "2e", 0, 0.5, 0.5], ["Cu", "1c", 0.5, 0.5, 0]]}}, "notes_on_the_results": {"notes": ["Another structure of this formula, one from the Materials Project in space group Fm-3m, lies 2 meV per atom below the crystal, which counts as a tie, and has nearly the same volume.", "The relaxed crystal is itself among the listed phases, one from OQMD.", "No lower state came from starting with parallel spins."]}, "run_times": {"relaxation_and_ground_state": ["The learned potential PET-MAD, first guess at the structure, which DFT may not use (4 atoms): 12 s on 4 vCPUs (AMD EPYC).", "r²SCAN single point, 4 runs (4 atoms): from 6 s (144 k-points, spin-polarised) to 9 s (588 k-points, spin-polarised, light settings) on 4 vCPUs (AMD EPYC), summing to 29 s.", "r²SCAN relaxation (4 atoms, 686 k-points, 4 steps): 10 s on 4 vCPUs (AMD EPYC).", "r²SCAN relaxation (4 atoms, 3,744 k-points, 4 steps): 19 s on 16 vCPUs (AMD EPYC).", "r²SCAN single point with band energies (4 atoms, 768 k-points, bands at 354 k-points): 10 s on 4 vCPUs (AMD EPYC).", "r²SCAN single point with density of states (4 atoms, 2,662 k-points): 14 s on 4 vCPUs (AMD EPYC).", "r²SCAN+SOC single point with density of states (4 atoms, 2,662 k-points): 19 s on 16 vCPUs (AMD EPYC).", "Together these used 15 vCPU-minutes."]}}